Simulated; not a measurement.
{"formula": "NaScZrO4", "space_group": "Pmc2_1", "property": "spin–orbit splittings at the band edges", "method": {"name": "r²SCAN with spin–orbit coupling", "program": "dft", "known_error": "In our tests on 11 semiconductors with no atom heavier than tellurium, r²SCAN's split-off energies were typically 5% under the measured ones (in Carrier and Wei, arXiv:cond-mat/0403409), while its gaps are usually too narrow, and its spin splittings have had only one test against measurement (Sakano et al., arXiv:1205.3005)."}, "notes": ["The bands, and so the gap, were made self-consistent with spin–orbit coupling, with no atom moved.", "Coordinates of k are in the reciprocal axes of the conventional cell.", "The remaining notes are on the crystal's structure and ground state.", "The gap in r²SCAN is typically 20 to 30% too narrow, by our tests."], "structure": {"cell": {"a": 3.192, "b": 11.227, "c": 9.517}, "sites": [["Na", "2a", 0, 0.1071, 0], ["Na", "2b", 0.5, 0.3971, 0.4902], ["Sc", "2a", 0, 0.1375, 0.6746], ["Sc", "2a", 0, 0.359, 0.1685], ["Zr", "2b", 0.5, 0.1434, 0.3246], ["Zr", "2b", 0.5, 0.3613, 0.8152], ["O", "2a", 0, 0.0351, 0.2636], ["O", "2a", 0, 0.2651, 0.3645], ["O", "2a", 0, 0.3256, 0.6731], ["O", "2a", 0, 0.4055, 0.9521], ["O", "2b", 0.5, 0.0947, 0.5363], ["O", "2b", 0.5, 0.1769, 0.8174], ["O", "2b", 0.5, 0.2354, 0.1323], ["O", "2b", 0.5, 0.4685, 0.2278]], "relaxed_in": "r²SCAN", "starting_structure": "a calculated one from the Materials Project"}, "values": {"r²SCAN_gap_without_the_coupling_eV": 4.38, "r²SCAN_gap_with_the_coupling_eV": 4.38, "valence_top_at": "near k = (0, 0, 0.08)", "conduction_bottom_at": "zone-boundary point k = (0, 0.5, 0)", "valence_spin_splitting_meV": 0, "valence_spin_splitting_coefficient_α_eV_Å": "under 0.05", "conduction_spin_splitting_meV": 0, "conduction_spin_splitting_coefficient_α_eV_Å": "under 0.05"}, "ground_state": {"method": "r²SCAN", "program": "dft", "energy_above_hull_meV_per_atom": 15, "magnetic_order": "none"}, "notes_on_the_results": {"notes": ["Without the coupling, neither edge is a threefold level that lies clear of the other bands, so no split-off energy is given.", "Spins at the valence edge: the band's two branches lie within 1 meV of each other. Near Γ they have no splitting that is linear in k, or one with a coefficient under 0.05 eV Å. The fit gives about 0.008, which is too small to be resolved here.", "Spins at the conduction edge: the band's two branches lie within 1 meV of each other. Near the zone-boundary point k = (0, 0.5, 0) they have no splitting that is linear in k, or one with a coefficient under 0.05 eV Å. The fit gives about 0.006, which is too small to be resolved here."]}, "run_times": {"this_property": ["r²SCAN+SOC single point with band energies (28 atoms, 24 k-points, with a search for the band edges over many further k-points): 2.3 min on 16 vCPUs (Intel Xeon)."]}}